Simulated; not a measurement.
{"formula": "Rb2ThUS6", "space_group": "P2_1/c", "property": "Bader charges", "method": {"name": "r²SCAN+rVV10, with Bader's analysis of the density", "program": "our DFT code", "known_error": "In our tests on over 100 crystals, our DFT code's and VASP's mean charges of an element differed by 0.01 e in the median, and by about 0.3 e at most, in perchlorates, where our DFT code's match a calculation with all the electrons."}, "notes": ["A Bader charge is not an oxidation state: in a salt it's usually smaller, and in an alloy it also counts how the atoms share the space.", "Our own script averages the atoms' charges, and gives any maximum of the density on a bond between two like atoms of a non-metal or metalloid to those atoms.", "The values leave out spin–orbit coupling.", "The remaining notes are on the crystal's structure and ground state.", "With spin–orbit coupling a gap in r²SCAN+rVV10 is usually too narrow, so it needn't be nearer the real one than the gap without."], "caution": "The crystal's structure or ground state is in some doubt; see the notes after the results.", "structure": {"cell": {"a": 7.437, "b": 7.409, "c": 12.866, "beta": 125.27}, "sites": [["Rb", "4e", 0.2519, 0.013, 0.7501], ["Th", "2a", 0, 0, 0], ["U", "2d", 0.5, 0, 0.5], ["S", "4e", 0.22, 0.0018, 0.2598], ["S", "4e", 0.2592, 0.719, 0.0205], ["S", "4e", 0.3016, 0.2623, 0.52]], "relaxed_in": "r²SCAN+rVV10", "starting_structure": "a calculated one from the Alexandria database"}, "values": {"mean_charges_e": {"Rb": 0.84, "Th": 2.35, "U": 2.22, "S": -1.04}, "mean_basin_volumes_Å3": {"Rb": 28.1, "Th": 20.8, "U": 17.3, "S": 32.5}}, "ground_state": {"method": "r²SCAN+rVV10", "program": "our DFT code", "energy_above_hull_meV_per_atom": 70, "magnetic_order": "none"}, "notes_on_the_results": {"notes": ["The remaining notes are on the crystal's structure and ground state.", "At its size, the gap in r²SCAN+rVV10 is typically 20 to 40% too narrow, by our tests, and can be under half the real one."]}, "run_times": {"this_property": ["Our DFT code, r²SCAN+rVV10 single point with Bader charges (20 atoms, 72 k-points): 33 s on 16 vCPUs (Intel Xeon)."]}}